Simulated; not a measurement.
{"formula": "K2TiHF7", "space_group": "P2_1/m", "property": "dielectric response", "method": {"name": "r²SCAN perturbation theory, at 0 K", "program": "dft", "known_error": "In our tests against measurements, in r²SCAN, electronic permittivities under 5, in transition metals' compounds, were typically 10% off (4 crystals), but no tested crystal was molecular or hydrogen-bonded."}, "notes": ["The indices and the reflectance, at normal incidence, hold well below the gap and above the vibrations, and the polarisability is by Clausius and Mossotti's relation. A single permittivity is a mean over directions, and the single index and the reflectance follow from the mean electronic permittivity. The principal indices are listed lowest first, and the birefringence is their spread.", "Tensors have x along a and y in the plane of a and b, and a Born tensor is that of the atom at its site's listed position, with a row for each direction of the field. An element's sites are numbered in the structure's order.", "The listed frequencies are harmonic, at Γ and transverse, with each degenerate set given once. Stability away from Γ wasn't calculated.", "The remaining notes are on the crystal's structure and ground state.", "The gap of a halide in r²SCAN is typically 25 to 35% too narrow, by our tests."], "caution": "Some of these results are doubtful; see the notes after them.", "structure": {"cell": {"a": 6.247, "b": 5.897, "c": 8.795, "beta": 99.77}, "sites": [["K", "2e", 0.1785, 0.25, 0.166], ["K", "2e", 0.7658, 0.25, 0.5098], ["Ti", "2e", 0.3046, 0.25, 0.7137], ["H", "2e", 0.656, 0.25, 0.957], ["F", "2e", 0.2138, 0.25, 0.4993], ["F", "2e", 0.4091, 0.25, 0.93], ["F", "2e", 0.8097, 0.25, 0.9565], ["F", "4f", 0.0989, 0.027, 0.727], ["F", "4f", 0.4908, 0.5267, 0.312]], "relaxed_in": "r²SCAN", "starting_structure": "a calculated one from the Materials Project"}, "values": {"static_permittivity": null, "electronic_permittivity": 2.08, "ionic_permittivity": null, "refractive_index": 1.44, "principal_refractive_indices": [1.424, 1.437, 1.461], "birefringence": 0.037, "reflectance_below_the_gap": 0.033, "electronic_polarisability_Å3_per_formula_unit": 10.1, "static_permittivity_tensor": null, "electronic_permittivity_tensor": [[2.13, 0, 0.03], [0, 2.06, 0], [0.03, 0, 2.04]], "born_charges_e": [{"site": "K1", "mean": 1.3, "tensor": [[1.35, 0, 0.01], [0, 1.25, 0], [-0.06, 0, 1.28]]}, {"site": "K2", "mean": 1.15, "tensor": [[1.21, 0, 0], [0, 1.18, 0], [0.02, 0, 1.06]]}, {"site": "Ti", "mean": 4.15, "tensor": [[4.22, 0, 0.21], [0, 4.17, 0], [0.11, 0, 4.06]]}, {"site": "H", "mean": 0.74, "tensor": [[1.32, 0, 0.14], [0, 0.4, 0], [0.43, 0, 0.49]]}, {"site": "F1", "mean": -1.07, "tensor": [[-0.76, 0, -0.2], [0, -0.75, 0], [-0.16, 0, -1.69]]}, {"site": "F2", "mean": -1.15, "tensor": [[-1.07, 0, -0.3], [0, -0.55, 0], [-0.33, 0, -1.83]]}, {"site": "F3", "mean": -0.75, "tensor": [[-1.08, 0, -0.07], [0, -0.56, 0], [-0.27, 0, -0.6]]}, {"site": "F4", "mean": -1.09, "tensor": [[-1.31, -0.63, 0.03], [-0.64, -1.29, 0.04], [0.05, 0.06, -0.67]]}, {"site": "F5", "mean": -1.09, "tensor": [[-1.28, -0.57, 0.08], [-0.58, -1.29, 0.12], [0.07, 0.09, -0.71]]}], "infrared_active_frequencies_cm-1": [32, 72, 84, 90, 109, 114, 118, 127, 128, 148, 150, 150, 166, 176, 226, 255, 272, 294, 294, 296, 341, 474, 478, 544, 577, 584, 606, 809, 863, 3262], "permittivity_that_each_adds": null, "other_optical_frequencies_cm-1": [14, 58, 64, 76, 81, 82, 95, 107, 112, 114, 117, 131, 132, 137, 150, 175, 178, 239, 260, 286, 298, 301, 304, 326, 456, 481, 568, 583, 590, 616, 836, 843, 3263], "highest_polar_longitudinal_frequency_cm-1": 3305}, "ground_state": {"method": "r²SCAN", "program": "dft", "energy_above_hull_meV_per_atom": 0, "magnetic_order": "none"}, "notes_on_the_results": {"notes": ["The static permittivity is too unsure to count as a result. A polar vibration, at 32 cm⁻¹, is too near zero to tell whether the crystal would distort, since for such a vibration a real frequency under 33 cm⁻¹ can't be told from an imaginary one. As calculated, the static permittivity would be 10.2 along b, and from 5.32 to 6.62 in the plane of a and c, with a mean of 7.40. The polar vibrations' mean frequency, weighted by what each adds and taken over inverse squares, is only roughly 56 cm⁻¹.", "The lowest optical vibration's kinetic energy is 93% F, and the highest one's 94% H.", "A proton lies in a short hydrogen bond, which harmonic vibrations describe poorly.", "The structure's symmetry forbids piezoelectricity."]}, "run_times": {"this_property": ["r²SCAN DFPT Γ-point phonons, permittivity and Born charges with their ground state (22 atoms, 36 k-points, further k-points of its own for the field's response): 47 s on 16 vCPUs (Intel Xeon)."]}}